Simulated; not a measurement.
{"formula": "RbAgSrCl4", "space_group": "P2_1/m", "property": "band gap", "method": {"name": "HSE06, without phonons or spin–orbit coupling, but for the values that name the coupling", "program": "dft"}, "notes": ["Coordinates of k are in the reciprocal axes of the conventional cell."], "structure": {"cell": {"a": 6.993, "b": 6.843, "c": 8.923, "beta": 109.58}, "sites": [["Rb", "2e", 0.2691, 0.25, 0.4471], ["Ag", "2e", 0.7406, 0.25, 0.807], ["Sr", "2e", 0.2692, 0.25, 0.9433], ["Cl", "2e", 0.9449, 0.25, 0.6301], ["Cl", "2e", 0.9652, 0.25, 0.0985], ["Cl", "4f", 0.4705, 0.5126, 0.7839]], "relaxed_in": "r²SCAN+rVV10", "starting_structure": "a calculated one from the Alexandria database"}, "values": {"band_gap_eV": 4.65, "gap_type": "indirect", "valence_top_at": "zone-boundary point k = (0.5, 0, 0)", "conduction_bottom_at": "Γ", "least_direct_gap_eV": 4.72, "least_direct_gap_at": "Γ", "band_gap_with_spin_orbit_eV": 4.63}, "ground_state": {"method": "r²SCAN+rVV10", "program": "dft", "energy_above_hull_meV_per_atom": 73, "band_gap_eV": 3.71, "magnetic_order": "none"}, "notes_on_the_results": {"notes": ["The gap with spin–orbit coupling is HSE06's, less the 0.02 eV that the coupling takes from the gap in r²SCAN on this structure."], "on_the_method": {"known_error": "In our tests on ten ionic halides to which it gave 4 to 6 eV, HSE06 was 1.1 to 2.6 eV narrower than the measured band gap."}}, "run_times": {"this_property": ["HSE06 single point with band energies (14 atoms, 18 k-points, bands at 6 k-points): 25 s on 16 vCPUs (Intel Xeon).", "r²SCAN single point, 2 runs (14 atoms): 12 s (24 k-points) and 30 s (96 k-points) on 4 vCPUs (Intel Xeon).", "r²SCAN single point with band energies (14 atoms, 24 k-points, bands at 76 k-points): 10 s on 16 vCPUs (AMD EPYC).", "r²SCAN single point with band energies (14 atoms, 24 k-points, bands at 22 k-points): 35 s on 4 vCPUs (Intel Xeon).", "r²SCAN+SOC single point with band energies (14 atoms, 24 k-points, with a search for the band edges over many further k-points): 22 s on 16 vCPUs (Intel Xeon).", "Together these used 20 vCPU-minutes.", "Of these, the runs added for a study of the band edges with spin–orbit coupling (methods run: r²SCAN, r²SCAN+SOC) used 14 vCPU-minutes.", "A calculation may also rest on runs that weren't added for it."]}}